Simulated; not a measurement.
{"formula": "Rb6MgO4", "space_group": "P6_3mc", "property": "Bader charges", "method": {"name": "r²SCAN, with Bader's analysis of the density", "program": "our DFT code", "known_error": "In our tests on over 100 crystals, our DFT code's and VASP's mean charges of an element differed by 0.01 e in the median, and by about 0.3 e at most, in perchlorates, where our DFT code's match a calculation with all the electrons."}, "notes": ["A Bader charge is not an oxidation state: in a salt it's usually smaller, and in an alloy it also counts how the atoms share the space.", "Our own script averages the atoms' charges, and gives any maximum of the density on a bond between two like atoms of a non-metal or metalloid to those atoms.", "The remaining notes are on the crystal's structure and ground state.", "The gap in r²SCAN is typically 20 to 30% too narrow, by our tests."], "structure": {"cell": {"a": 8.898, "c": 6.888}, "sites": [["Rb", "6c", 0.1436, 0.8564, 0], ["Rb", "6c", 0.4629, 0.5371, 0.3251], ["Mg", "2b", "1/3", "2/3", 0.7229], ["O", "2b", "1/3", "2/3", 0.0156], ["O", "6c", 0.2065, 0.7935, 0.627]], "relaxed_in": "r²SCAN", "starting_structure": "a calculated one from the Alexandria database"}, "values": {"mean_charges_e": {"Rb": 0.77, "Mg": 1.7, "O": -1.58}, "mean_basin_volumes_Å3": {"Rb": 25.0, "Mg": 5.4, "O": 19.9}}, "ground_state": {"method": "r²SCAN", "program": "our DFT code", "energy_above_hull_meV_per_atom": 0, "magnetic_order": "none"}, "run_times": {"this_property": ["Our DFT code, r²SCAN single point with Bader charges (22 atoms, 150 k-points): 71 s on 4 vCPUs (Intel Xeon)."]}}